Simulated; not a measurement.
{"material": "amorphous TeO₂", "defect": "interstitial O", "method": "These results are calculated by density functional theory, in the hybrid HSE06 unless a key names another functional. The film is modelled by 6 periodic cells, with no surface, which were chosen from 8 for a low energy and a wide gap. First the learned potential PET-MAD-S 1.6 quenched them from the melt at about 50 K/ps, with springs to keep hot anions from pairing. r²SCAN then aged each by keeping whichever of over 100 local disturbances lowered it, and r²SCAN+rVV10 relaxed it to zero stress. Plain r²SCAN then relaxed its atoms once more. Each site is a random hollow of a cell. The film only relaxes about the defect, and isn't melted or annealed with it. The search can move the defect by a bond or more, and to another place at each charge. Our plane-wave PAW DFT code relaxed each charge at fixed volume and spin, first in r²SCAN (500 eV) from distorted starts and from the neighbouring charges' structures, and then in HSE06 (450 eV) from the best of those, at Γ. Spin–orbit coupling and zero-point motion are left out. Charged cells have Kumagai and Oba's correction, and vertical levels that of Gake et al., both in our own code, with the film's dielectric constants from perturbation theory in r²SCAN, at Γ in one to three of its cells.", "known_error": "In our tests, mostly on vacancies, H and main-group guests in oxides and nitrides, a site's thermodynamic level in HSE06 moved by 0.05 eV in VASP at the same structures (root mean square), by 0.2 in a cell four times as large, and by 0.2 with 60% more starts, which moved a mean of six sites by 0.1. Most hardly moved, and a few by 1 eV or more. Those starts moved HSE06's vertical levels by 0.4 eV, and formation energies in both HSE06 and r²SCAN by 0.2, apart from two sites in Si₃N₄. Where we compared them, HSE06's gaps of such cells lay from about 1.5 eV under measured ones (SiO₂ and AlN) to about 1 over (Nb₂O₅), so whether a level near an edge is in a real film's gap isn't settled.", "check_against_measurements": "In HSE06, eleven vertical levels in amorphous oxides were 0.9 eV from measured absorption, photoemission and detrapping energies (root mean square), which misses our bar of 0.6, though an absorption also has the attraction that these leave out. The error in a change was 1.2 eV, against 2.1 for predicting none. HSE06's thermodynamic levels in two silicate glasses failed against redox potentials in melts: under 80% of pairs were in order, and changes were worse than predicting none. A melt compensates each charge and these cells don't, and the errors follow the defect's charge, by about 1 eV for each unit.", "definitions": "A level is the Fermi level at which two relaxed charges are equal in energy, whatever barrier lies between them. A vertical level keeps the atoms of its first charge, and has no attraction between electron and hole. Each method's edges are its own highest filled and lowest empty levels of the same cell with nothing added. They can be tail states, and they and the film's own traps can lie on the miscoordinated atoms that a fast quench leaves. U is the level at which a charge gains an electron less that at which it loses one. It is given only at sites where every carrier is on or beside the defect, so its mean needn't be the difference of the mean levels. A carrier counts as spread if under about half of it lies in a sphere of 15 atoms' volume. So small a cell can't hold a shallow, hydrogen-like state. A state with no unpaired electron is spin-restricted. Each method has its own state of each charge, which is the lowest that it found, except that one with a spread carrier has to be 0.7 eV lower to count, and one with a carrier trapped elsewhere 0.5 eV. Charges that weren't tried can be lower, as the film itself can trap further carriers. A bond is any contact within 0.45 Å of the covalent radii's sum that no third atom bridges at over 80°. Formation energies have the Fermi level at the method's own valence edge, and exchange atoms with O₂ molecules. They leave out what the glass itself gained, where undoing the defect shows a gain. An atom's spin or share is that in its Voronoi cell.", "charges_tried": ["+1", "0", "−1", "−2"], "site": "4 of 6", "place_angstrom": [0.71, 9.03, 2.8], "the_host_cells_atoms_by_number_of_bonds_in_r2scan": {"O": {"1": 3, "2": 59, "3": 6}, "Te": {"3": 8, "4": 15, "5": 11}}, "structure_before_relaxing_made_from_the_r2scan_host": {"lattice_angstrom": [[12.537, -0.058, 0.458], [-0.056, 11.544, 0.26], [0.458, 0.265, 11.559]], "positions_angstrom": {"O1": [10.78, 6.25, 7.0], "O2": [3.38, 7.62, 10.24], "O3": [12.35, 3.47, 6.59], "O4": [8.45, 5.75, 5.36], "O5": [10.99, 3.39, 11.59], "O6": [0.16, 9.71, 6.45], "O7": [2.92, 10.2, 11.82], "O8": [7.01, 1.0, 10.24], "O9": [11.35, 1.76, 4.79], "O10": [3.28, 4.28, 3.96], "O11": [6.28, 2.68, 6.14], "O12": [9.64, 2.76, 2.69], "O13": [7.9, 2.53, 0.79], "O14": [8.27, 0.73, 6.98], "O15": [9.73, 3.59, 6.33], "O16": [2.31, -0.44, 7.22], "O17": [4.28, 2.74, 9.45], "O18": [11.48, 2.67, 8.94], "O19": [4.43, 6.4, 12.42], "O20": [1.34, 10.95, 2.54], "O21": [1.52, 6.46, 3.62], "O22": [1.85, 5.16, 6.07], "O23": [5.46, 1.57, 0.75], "O24": [4.84, 11.61, 3.21], "O25": [7.72, 4.66, 2.72], "O26": [6.37, 2.29, 3.36], "O27": [4.58, 11.33, 9.63], "O28": [5.67, 8.5, 7.51], "O29": [2.14, 4.3, 10.76], "O30": [10.29, 7.3, 3.62], "O31": [10.35, 7.36, 0.86], "O32": [10.05, 8.6, 7.93], "O33": [11.82, 0.86, 2.49], "O34": [3.6, 8.21, 2.86], "O35": [6.98, 10.05, 10.44], "O36": [2.9, 8.18, 7.57], "O37": [4.67, 8.63, 0.32], "O38": [9.63, 0.25, 1.19], "O39": [6.56, 9.25, 3.88], "O40": [3.01, 2.3, 0.75], "O41": [5.58, 5.67, 7.06], "O42": [5.93, 11.35, 5.8], "O43": [8.91, 8.07, 10.22], "O44": [6.93, 10.94, 1.59], "O45": [7.34, 8.33, 0.96], "O46": [5.19, 3.94, 1.49], "O47": [10.16, 10.73, 6.66], "O48": [1.02, 9.2, 9.26], "O49": [8.82, 2.9, 9.76], "O50": [11.47, 10.47, 4.43], "O51": [7.74, 7.01, 8.02], "O52": [1.34, 2.24, 2.89], "O53": [12.22, 9.39, 1.2], "O54": [3.96, 9.32, 5.34], "O55": [3.1, 5.12, 8.42], "O56": [9.08, 9.53, 2.62], "O57": [1.91, 1.06, 9.57], "O58": [4.04, 6.66, 5.15], "O59": [2.25, 2.69, 7.28], "O60": [9.95, 11.22, 9.35], "O61": [6.67, 5.86, 0.29], "O62": [8.89, 8.91, 5.25], "O63": [5.78, 4.79, 4.5], "O64": [1.53, 4.6, 1.81], "O65": [11.48, 7.15, 9.66], "O66": [12.71, 0.88, 6.87], "O67": [0.73, 7.44, 10.99], "O68": [10.93, 4.95, 2.21], "Te69": [3.86, 4.52, 10.01], "Te70": [11.04, 2.03, 6.73], "Te71": [0.45, 0.61, 3.63], "Te72": [7.11, 2.78, 10.92], "Te73": [6.55, 11.16, 3.78], "Te74": [8.9, 10.4, 8.1], "Te75": [4.1, 9.6, 7.18], "Te76": [10.44, 2.04, 10.33], "Te77": [5.58, 5.74, 1.83], "Te78": [5.58, 11.17, 11.2], "Te79": [6.41, 1.03, 6.96], "Te80": [9.97, 0.86, 2.95], "Te81": [11.49, 6.75, 2.25], "Te82": [1.1, 4.16, 7.5], "Te83": [0.91, 10.87, 0.69], "Te84": [8.3, 8.12, 3.68], "Te85": [2.99, 7.88, 0.73], "Te86": [4.61, 2.18, 2.3], "Te87": [9.21, 4.03, 1.27], "Te88": [3.28, 1.3, 8.41], "Te89": [4.22, 4.83, 5.76], "Te90": [11.85, 8.58, 10.97], "Te91": [7.32, 3.64, 4.33], "Te92": [8.41, 10.08, 0.89], "Te93": [2.71, 7.94, 4.46], "Te94": [1.26, 2.94, 0.89], "Te95": [0.41, 11.0, 7.84], "Te96": [10.24, 5.22, 5.53], "Te97": [9.75, 6.88, 8.78], "Te98": [1.85, 7.46, 9.15], "Te99": [1.41, 4.57, 3.79], "Te100": [6.65, 7.13, 6.54], "Te101": [11.05, 9.24, 5.81], "Te102": [7.05, 8.03, 10.84], "O103": [0.71, 9.03, 2.8]}}, "gap_in_hse06_ev": 3.91, "gap_in_r2scan_ev": 3.1, "levels": [{"charges": "+1/0", "above_valence_edge_in_hse06_ev": 0.53, "below_conduction_edge_in_hse06_ev": 3.38, "above_valence_edge_in_r2scan_ev": -0.09}, {"charges": "0/−1", "above_valence_edge_in_hse06_ev": 1.88, "below_conduction_edge_in_hse06_ev": 2.03, "above_valence_edge_in_r2scan_ev": 1.24}, {"charges": "−1/−2", "above_valence_edge_in_hse06_ev": 0.7, "below_conduction_edge_in_hse06_ev": 3.21, "above_valence_edge_in_r2scan_ev": 0.32}, {"charges": "0/−2", "above_valence_edge_in_hse06_ev": 1.29, "below_conduction_edge_in_hse06_ev": 2.62, "above_valence_edge_in_r2scan_ev": 0.78}], "vertical_levels": [{"from_charge": "+1", "to_charge": "0", "above_valence_edge_in_hse06_ev": 3.24, "below_conduction_edge_in_hse06_ev": 0.67}, {"from_charge": "0", "to_charge": "−1", "above_valence_edge_in_hse06_ev": 3.75, "below_conduction_edge_in_hse06_ev": 0.16}, {"from_charge": "−1", "to_charge": "0", "above_valence_edge_in_hse06_ev": 0.16, "below_conduction_edge_in_hse06_ev": 3.75}, {"from_charge": "−1", "to_charge": "−2", "above_valence_edge_in_hse06_ev": 2.43, "below_conduction_edge_in_hse06_ev": 1.47}], "u_by_charge_in_hse06_ev": {"0": 1.35, "−1": -1.19}, "states_in_hse06": [{"charge": "+1", "unpaired_electrons": 1, "carriers": "on or beside the defect", "lowest_of_the_charges_tried_at_fermi_levels": "below 0.53 eV", "formation_energy_in_hse06_ev": -0.09, "formation_energy_in_r2scan_ev": 0.28, "correction_included_in_hse06_ev": 0.07, "bonds_of_the_added_O": "O at 1.30 Å", "new_bonds_between_anions": ["O50–O103 at 1.30 Å"], "atoms_with_most_spin": [{"atom": "O103", "spin": 0.6}, {"atom": "O50", "spin": 0.38, "from_the_added_atom_angstrom": 1.3, "bonds": "O at 1.30, Te at 2.28 Å"}], "other_minima": [{"uncorrected_energy_over_this_in_hse06_ev": 0.39, "unpaired_electrons": 1}], "unpaired_electrons_tried_in_either_method": [1, 3], "starts": {"HSE06": 2, "r²SCAN": 28}, "largest_force_ev_per_angstrom": 0.041, "relaxed_positions_of_atoms_that_moved_over_0.15_angstrom": {"O1": [10.62, 6.15, 6.97], "O2": [3.35, 7.6, 10.39], "O3": [12.49, 3.31, 6.55], "O4": [8.41, 5.42, 5.28], "O6": [-0.05, 9.37, 6.62], "O7": [3.04, 10.28, 11.74], "O15": [9.83, 3.43, 6.27], "O16": [2.31, -0.81, 6.97], "O17": [4.07, 2.5, 9.53], "O19": [4.31, 6.41, 12.56], "O20": [1.49, 11.15, 2.38], "O22": [1.96, 5.04, 6.1], "O23": [5.35, 1.63, 0.65], "O28": [5.72, 8.4, 7.69], "O29": [1.74, 4.55, 10.71], "O30": [10.03, 7.14, 3.59], "O31": [10.36, 7.65, 0.94], "O32": [9.91, 8.46, 7.92], "O36": [2.95, 7.98, 7.73], "O40": [2.67, 2.68, 0.39], "O41": [5.46, 5.61, 7.16], "O47": [10.1, 10.54, 6.57], "O50": [11.74, 9.99, 4.47], "O51": [7.75, 6.71, 8.12], "O52": [1.33, 2.34, 2.76], "O53": [12.32, 9.7, 0.92], "O54": [4.08, 9.19, 5.52], "O55": [3.0, 4.77, 8.52], "O56": [9.0, 9.51, 2.75], "O57": [1.86, 0.68, 9.3], "O59": [2.27, 2.52, 7.28], "O60": [9.98, 11.31, 9.22], "O62": [8.73, 8.63, 5.4], "O64": [1.36, 4.76, 1.85], "O66": [12.78, 0.63, 6.73], "O68": [10.89, 5.03, 1.99], "Te69": [3.59, 4.23, 10.25], "Te70": [11.2, 1.91, 6.66], "Te71": [0.61, 0.73, 3.45], "Te74": [8.84, 10.57, 8.04], "Te75": [4.05, 9.45, 7.36], "Te82": [1.23, 4.06, 7.54], "Te83": [1.1, 11.07, 0.5], "Te84": [8.15, 8.08, 3.73], "Te88": [3.32, 1.16, 8.34], "Te94": [0.93, 3.24, 0.82], "Te95": [0.48, 10.83, 7.79], "Te97": [9.72, 6.78, 8.93], "Te98": [1.84, 7.35, 9.32], "Te100": [6.61, 7.04, 6.72], "Te101": [10.84, 8.79, 6.18], "O103": [-0.12, 9.08, 3.48]}}, {"charge": "0", "unpaired_electrons": 0, "carriers": "on or beside the defect", "lowest_of_the_charges_tried_at_fermi_levels": "above 0.53 eV and below 1.29 eV", "formation_energy_in_hse06_ev": 0.44, "formation_energy_in_r2scan_ev": 0.18, "bonds_of_the_added_O": "Te at 1.78 Å", "O_atoms_that_moved_over_1.2_angstrom_and_may_have_moved_the_defect": 1, "trapped_pairs": [{"what": "two holes, on a Te that five or six short bonds show to be hexavalent", "mainly_on": [{"atom": "Te93", "from_the_added_atom_angstrom": 1.8, "bonds": "O at 1.78, O at 1.83, O at 1.91, O at 1.94, O at 1.96 Å"}]}], "other_minima": [{"uncorrected_energy_over_this_in_hse06_ev": 0.96, "unpaired_electrons": 0}], "unpaired_electrons_tried_in_either_method": [0, 2], "starts": {"HSE06": 4, "r²SCAN": 30}, "largest_force_ev_per_angstrom": 0.048, "relaxed_positions_of_atoms_that_moved_over_0.15_angstrom": {"O6": [0.04, 9.77, 6.78], "O10": [3.3, 4.06, 4.03], "O16": [2.26, -0.33, 7.34], "O19": [4.63, 6.53, 12.31], "O21": [2.0, 6.33, 3.35], "O27": [4.61, 11.21, 9.54], "O34": [3.66, 8.34, 2.76], "O37": [4.65, 8.74, 0.16], "O40": [3.0, 2.11, 0.76], "O50": [11.62, 10.54, 4.55], "O52": [1.28, 2.39, 2.9], "O54": [3.75, 9.2, 5.24], "O64": [1.68, 4.54, 1.71], "Te93": [2.77, 7.81, 4.27], "Te95": [0.38, 11.14, 8.03], "Te99": [1.5, 4.46, 3.65], "Te101": [11.19, 9.29, 5.93], "O103": [1.17, 8.43, 4.73]}}, {"charge": "−1", "unpaired_electrons": 1, "carriers": "on or beside the defect", "formation_energy_in_hse06_ev": 2.33, "formation_energy_in_r2scan_ev": 1.42, "correction_included_in_hse06_ev": 0.01, "bonds_of_the_added_O": "Te at 1.89, Te at 2.17 Å", "O_atoms_that_moved_over_1.2_angstrom_and_may_have_moved_the_defect": 1, "atoms_with_most_spin": [{"atom": "Te93", "spin": 0.28, "from_the_added_atom_angstrom": 1.9, "bonds": "O at 1.84, O at 1.89, O at 2.00, O at 2.06, O at 2.21 Å"}, {"atom": "O103", "spin": 0.2}, {"atom": "O58", "spin": 0.15, "from_the_added_atom_angstrom": 4.1, "bonds": "Te at 1.87, Te at 2.21 Å"}, {"atom": "O54", "spin": 0.14, "from_the_added_atom_angstrom": 2.9, "bonds": "Te at 1.87, Te at 2.06 Å"}], "unpaired_electrons_tried_in_either_method": [1], "starts": {"HSE06": 1, "r²SCAN": 25}, "largest_force_ev_per_angstrom": 0.019, "relaxed_positions_of_atoms_that_moved_over_0.15_angstrom": {"O1": [10.74, 6.14, 7.12], "O2": [3.25, 7.52, 10.3], "O6": [0.28, 9.71, 6.56], "O7": [2.77, 10.11, 11.69], "O14": [8.31, 0.64, 6.66], "O16": [2.31, -0.43, 7.46], "O17": [4.37, 2.9, 9.42], "O20": [1.37, 11.13, 2.29], "O27": [4.62, 11.51, 9.69], "O28": [5.48, 8.5, 7.25], "O34": [3.32, 8.29, 2.9], "O36": [2.79, 8.22, 7.69], "O40": [3.11, 2.42, 0.73], "O42": [5.83, 11.34, 5.68], "O47": [10.41, 10.65, 6.63], "O48": [0.84, 9.15, 9.31], "O51": [7.66, 7.26, 7.97], "O54": [3.42, 9.44, 5.36], "O57": [2.07, 1.23, 9.75], "O62": [8.77, 8.85, 5.33], "O65": [11.31, 6.97, 9.79], "Te69": [3.89, 4.67, 9.95], "Te71": [0.54, 0.62, 3.49], "Te74": [9.07, 10.27, 7.93], "Te75": [3.91, 9.62, 7.15], "Te79": [6.5, 0.93, 6.84], "Te83": [0.77, 10.79, 0.52], "Te88": [3.38, 1.39, 8.52], "Te90": [11.7, 8.46, 11.01], "Te93": [2.41, 7.89, 4.44], "Te101": [11.47, 9.25, 5.68], "O103": [0.79, 8.83, 4.2]}}, {"charge": "−2", "unpaired_electrons": 0, "lowest_of_the_charges_tried_at_fermi_levels": "above 1.29 eV", "formation_energy_in_hse06_ev": 3.02, "formation_energy_in_r2scan_ev": 1.74, "correction_included_in_hse06_ev": 0.03, "bonds_of_the_added_O": "Te at 1.90, Te at 2.06 Å", "O_atoms_that_moved_over_1.2_angstrom_and_may_have_moved_the_defect": 1, "other_minima": [{"uncorrected_energy_over_this_in_hse06_ev": 0.25, "unpaired_electrons": 0}], "unpaired_electrons_tried_in_either_method": [0], "starts": {"HSE06": 2, "r²SCAN": 12}, "largest_force_ev_per_angstrom": 0.027, "relaxed_positions_of_atoms_that_moved_over_0.15_angstrom": {"O1": [10.66, 6.13, 7.07], "O2": [3.07, 7.5, 10.4], "O3": [12.51, 3.42, 6.43], "O4": [8.52, 5.59, 5.29], "O6": [0.44, 9.68, 6.36], "O7": [2.46, 9.93, 11.28], "O8": [7.07, 1.15, 10.31], "O9": [11.64, 1.77, 4.53], "O10": [3.37, 4.71, 3.39], "O11": [6.41, 2.63, 6.34], "O12": [9.77, 2.72, 2.56], "O14": [8.43, 0.62, 6.57], "O15": [9.95, 3.49, 6.0], "O16": [2.17, -0.5, 7.73], "O17": [4.42, 2.94, 9.43], "O18": [11.51, 2.8, 8.78], "O19": [3.94, 6.32, 12.53], "O20": [1.25, 10.89, 1.97], "O21": [0.9, 6.15, 3.75], "O22": [2.13, 4.87, 6.18], "O23": [5.41, 1.75, 0.71], "O25": [7.98, 4.66, 2.75], "O27": [4.68, 11.63, 9.77], "O28": [5.42, 8.59, 7.29], "O29": [2.0, 4.56, 10.43], "O30": [10.33, 7.49, 3.64], "O31": [10.14, 7.11, 0.94], "O32": [10.05, 8.45, 8.32], "O33": [11.82, 0.83, 2.2], "O34": [3.19, 7.87, 3.13], "O35": [6.9, 10.13, 10.56], "O36": [2.76, 8.27, 7.85], "O37": [4.36, 8.59, 0.56], "O38": [9.61, 0.28, 0.97], "O39": [6.51, 9.4, 3.87], "O40": [3.05, 3.07, 0.39], "O41": [5.92, 5.59, 7.52], "O43": [8.53, 7.56, 10.39], "O44": [6.93, 11.07, 1.41], "O45": [7.21, 8.42, 1.03], "O46": [5.28, 4.05, 1.66], "O47": [10.62, 10.56, 6.82], "O48": [0.49, 8.92, 9.12], "O49": [8.84, 3.08, 9.76], "O50": [11.51, 10.63, 4.31], "O51": [7.71, 7.55, 7.7], "O52": [1.55, 2.04, 2.28], "O53": [11.87, 9.16, 1.12], "O54": [3.26, 9.43, 5.42], "O55": [3.41, 5.25, 8.42], "O56": [8.97, 9.65, 2.54], "O57": [2.25, 1.29, 10.26], "O58": [4.25, 6.55, 5.93], "O59": [1.96, 2.69, 7.84], "O60": [9.77, 11.08, 9.32], "O61": [6.16, 6.12, 0.67], "O62": [8.91, 9.13, 5.21], "O63": [5.96, 4.89, 4.59], "O64": [1.06, 4.54, 1.64], "O65": [10.97, 6.62, 9.81], "O66": [12.9, 0.8, 6.69], "O67": [0.42, 7.23, 10.89], "O68": [10.8, 5.01, 2.44], "Te69": [3.88, 4.57, 10.29], "Te70": [11.23, 1.96, 6.39], "Te71": [0.61, 0.52, 3.15], "Te72": [7.19, 2.94, 10.95], "Te73": [6.55, 11.28, 3.86], "Te74": [9.09, 10.18, 7.9], "Te75": [3.8, 9.67, 7.19], "Te76": [10.49, 2.2, 10.21], "Te77": [4.9, 5.8, 2.21], "Te78": [5.74, 11.38, 11.37], "Te79": [6.65, 0.93, 6.92], "Te80": [9.99, 0.84, 2.69], "Te82": [0.92, 4.16, 7.5], "Te83": [0.49, 10.61, 0.25], "Te84": [8.28, 8.3, 3.73], "Te85": [2.66, 7.92, 0.73], "Te86": [4.75, 2.29, 2.39], "Te87": [9.26, 4.15, 1.36], "Te88": [3.36, 1.36, 8.82], "Te89": [4.2, 4.86, 6.69], "Te90": [11.38, 8.17, 10.85], "Te91": [7.43, 3.83, 4.43], "Te92": [8.32, 10.05, 0.75], "Te93": [2.19, 7.8, 4.65], "Te94": [1.18, 2.99, 0.52], "Te95": [0.26, 10.97, 7.74], "Te97": [9.29, 6.73, 8.71], "Te98": [1.6, 7.37, 9.21], "Te99": [1.54, 4.43, 3.54], "Te100": [6.32, 7.12, 6.47], "Te101": [11.54, 9.21, 5.53], "Te102": [6.74, 7.93, 11.09], "O103": [0.72, 8.82, 4.01]}}]}